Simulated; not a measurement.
{"formula": "YTaO4", "space_group": "P2/c", "property": "point defect", "of": {"defect": "Ti on Ta's site"}, "method": {"name": "r²SCAN supercell at one k-point, searched from several starting structures in PBEsol, relaxed in VASP, given its energies by single points in our DFT code, corrected for its size, and set against HSE06's band edges", "program": "VASP 6.6.1 for the supercells' structures, with our DFT code for their energies, our DFT code for the band edges and the permittivity, and pydefect 0.10.1 for the correction", "known_error": "Twenty-four acceptors' levels were 0.26 eV from measured ones on average, and mostly too deep; formation energies were 0.5 eV off for Schottky and Frenkel pairs, nearly all in halides, and a like calculation of neutral oxygen vacancies was 0.8 eV off. All those tests but the oxygen vacancies' had VASP's energies for the supercells, and not our DFT code's. The cells weren't relaxed again in our DFT code, which would usually change the energies only slightly. A capture's relaxation and emission peak are more sensitive to that."}, "notes": ["Charges from +3 to −2 were calculated, in a supercell of 72 atoms whose images lie 9.5 Å apart. There, at one mean-value k-point, away from Γ, VASP relaxed 14 defect structures with PBEsol, and then, with r²SCAN, the best at each charge that the defect held. A relaxation stops, often at its first step in the second functional, once it is predicted to gain under 4 meV more in the first or 8 meV in the second, and that gain is counted. One that runs out of steps may have up to 50 meV left. The size correction (after Kumagai and Oba) uses a static permittivity of 13 to 21 by axis.", "Where Ti has a partly filled d or f shell, its levels are less sure, since r²SCAN misplaces such a shell.", "The remaining notes are on the crystal's structure and ground state.", "In a wide-gap oxide of Ti, V, Nb, Ta, Mo or W, the gap in r²SCAN is typically 0 to 15% below the measured edge of absorption, by our tests."], "structure": {"cell": {"a": 5.115, "b": 5.459, "c": 5.305, "beta": 96.46}, "sites": [["Y", "2e", 0, 0.234, 0.25], ["Ta", "2f", 0.5, 0.6947, 0.25], ["O", "4g", 0.2512, 0.0841, 0.5994], ["O", "4g", 0.2683, 0.4367, 0.9925]], "relaxed_in": "r²SCAN", "starting_structure": "a measured one from the Crystallography Open Database"}, "values": {"host_band_gap_eV": 5.67, "stable_charges": null, "transition_levels": [{"charges": "+1/-1", "above_valence_band_eV": null, "below_conduction_band_eV": null}, {"charges": "-1/-2", "above_valence_band_eV": 5.32, "below_conduction_band_eV": 0.36}], "formation_energy_with_fermi_level_at_valence_band_top_eV": {"+1": null, "0": 1.67, "-1": 2.7, "-2": 8.02}, "formation_energy_with_fermi_level_in_mid_gap_eV": -0.14, "growth_for_these_energies": {"favours_the_defect": "most", "chemical_potentials_from_elements_at_0_K_eV": {"Ti": -7.81, "Ta": -8.58}, "in_equilibrium_with": ["O₂ gas at 1000 K and 1 bar", "solid Y₂Ti₂O₇ from the Materials Project"]}, "unpaired_electrons": {"+1": null, "-1": 0, "-2": 1}, "capture_of_a_carrier": {"charge_before": 0, "captures": "electron", "zero_phonon_line_eV": 4.64, "relaxation_energy_eV": 1.1, "mean_phonon_energy_meV": 56, "huang_rhys_factor": 19.6, "classical_barrier_to_nonradiative_capture_eV": 2.87, "emission_peak_if_radiative_eV": 3.55, "emission_width_at_300_K_eV": 0.65}}, "ground_state": {"method": "r²SCAN", "program": "our DFT code", "energy_above_hull_meV_per_atom": 0, "magnetic_order": "none"}, "notes_on_the_results": {"notes": ["Aligned by the mean electrostatic potential, HSE06's valence-band top lies 0.73 eV below r²SCAN's, and its conduction-band bottom 0.38 eV above r²SCAN's, whose gap is 4.56 eV with the supercell's settings. These values leave out spin–orbit coupling, which narrows the ground state's gap by 0.03 eV. Unless it is said below, a deep level stays put while those edges move, so its depth changes by that edge's shift.", "The formation energies and levels are from single points in our DFT code with r²SCAN, at the same k-point, on the structures that VASP relaxed: the perfect cell's and the defect's at charges of +2, +1, 0, −1 and −2. The elements' energies are our DFT code's too, as the chemical potentials are. The structures, the spins, the orbitals that decide which states count and the relaxation that follows a capture are VASP's. So are r²SCAN's own gap and band edges above, and the energy by which the perfect crystal traps a carrier, which therefore compares only roughly with the energies here. Any other structure's energy is VASP's, plus the two codes' difference at the nearest of those charges.", "At a charge of −1, it has 6 O at 1.82 to 2.27 Å, where Ta had 6 O at 1.87 to 2.21 Å. At a charge of −2, with one unpaired electron and 89% of the atoms' spin on one Ti, it has 6 O at 1.94 to 2.30 Å, where Ta had 6 O at 1.87 to 2.21 Å. At a charge of +1, it has 6 O at 1.90 to 2.01 Å, where Ta had 6 O at 1.87 to 2.21 Å, and lies 0.3 Å off the site, and 2 O atoms have moved 0.7 Å off their sites. At a charge of +2, with one unpaired electron and 80% of the atoms' spin on two O, it has 6 O at 1.87 to 2.02 Å, where Ta had 6 O at 1.87 to 2.21 Å, and lies 0.5 Å off the site, and 2 O atoms have moved 0.7 to 0.9 Å off their sites.", "At a charge of 0 the defect can capture an electron from the conduction-band bottom, which frees 4.64 eV. The atoms then move, by 2.2 amu^½ Å in mass-weighted distance, and give 1.10 eV to phonons, so the emission peaks at 3.55 eV. Of that relaxation, 0.35 eV is the correction for the cell's size, mostly for the ions' polarisation beyond it. The motion and its forces are only those within the cell. By the forces that set off that motion, the phonons' mean energy is 56 meV, and so the Huang–Rhys factor is 20. That makes the band 0.58 eV wide at half its height in the cold, and 0.65 eV at 300 K. The two states' parabolas cross 2.9 eV up, which is the classical barrier to capture without light. Any error in HSE06's gap passes into these energies. This capture is at the level (0/−1), 1.03 eV above the valence-band top and 4.64 eV below the conduction-band bottom. That isn't among the levels above, since the state at a charge of 0 misses being stable by 0.01 eV where it comes nearest. In that state, with one unpaired electron and 65% of the atoms' spin on one O, it has 6 O at 1.78 to 2.31 Å, where Ta had 6 O at 1.87 to 2.21 Å. Stiff modes rule the phonons' mean energy, so the Huang–Rhys factor is a lower bound. The electron is taken from its band's edge, though by this method it first traps itself in this crystal, by 0.49 eV, which would lower the zero-phonon line by as much. In our tests in GaN, this method's emission peaks were 0.15 to 0.9 eV too low.", "At a charge of +2 the last hole lies on the host, is repelled by the defect, and is bound by less than the valence-band top moves from r²SCAN to HSE06, so that charge isn't counted. Whether a charge more positive than +1 is stable isn't known, since that turns on an energy that this method can't give.", "O₂ is taken as no richer than at 1000 K and 1 bar, and all else is at 0 K. With the Fermi level less than 2.97 eV below the conduction-band bottom its energy is below zero, so it would form until it had pushed the Fermi level back.", "The level (−1/−2) lies inside r²SCAN's own conduction band, and would leave the gap if it moved with that edge to HSE06's. By this method, the last electron at a charge of −2 is bound hardly more deeply, if at all, than one that traps itself in the perfect crystal, which gains 0.49 eV with its self-interaction avoided. So it may belong or pass to the host, and that charge may not be stable. This Ti has no valence electron left to give once the defect's charge is −1, so at +1 the further holes are on the host's atoms, some of which may have formed a new bond. Only the nearest neighbours are listed, so longer bonds may be left out. In such a compound of Ta, HSE06's gap may be too wide as well as too narrow, and the levels' depths err with it. The edges' error also passes into the formation energies of charged states, and of those with a shallow or localised carrier.", "With two or more holes, this defect may have a lower structure than the search found, since two O atoms can then bond, and not every pair was tried. So the values that this is likeliest to change aren't given, and the others are for the structures that were found."]}, "run_times": {"this_property": ["Our DFT code, r²SCAN single point, 7 runs: from 7 s (12 atoms, 72 k-points) to 72 s (72 atoms, 1 k-point, spin-polarised) on 4 vCPUs, summing to 4.5 min.", "Our DFT code, HSE06 single point with band energies (12 atoms, 40 k-points, bands at 4 k-points): 84 s on 16 vCPUs (Intel Xeon).", "Our DFT code, r²SCAN single point with band energies (12 atoms, 126 k-points, bands at 4 k-points): 8 s on 4 vCPUs (AMD EPYC).", "Our DFT code, r²SCAN DFPT Γ-point phonons, permittivity and Born charges with their ground state (12 atoms, 72 k-points, further k-points of its own for the field's response): 16 s on 16 vCPUs (AMD EPYC).", "pydefect, finite-size charge corrections, 18 runs: 2 to 3 s each on 4 vCPUs, summing to 41 s.", "Its runs, timed or not, include those on the perfect crystal, and any on an element, but not those behind its hull of competing phases."]}}